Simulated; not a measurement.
{"formula": "HfSe3", "space_group": "Cmcm", "property": "one free layer's structure and bands, and the energy to peel it off the crystal", "method": {"name": "r²SCAN+rVV10, with HSE06 for the gap that is marked so", "program": "dft", "known_error": "In our tests its exfoliation energies lay within the wide scatter of measurements for three crystals and 35% under the one measurement for a fourth, the gaps of 11 monolayers were on average a fifth narrower than tunnelling spectra give on a substrate (which itself narrows them), and the ionisation energies of three dichalcogenides were within 0.15 eV of the usual values on a substrate, so that with the narrow gaps their affinities came out 0.4 to 0.6 eV too large, while wide-gap BN's ionisation energy was 1.5 eV too small. Those tests were all without HSE06."}, "notes": ["X lies along the layer's a, and Y along its b.", "The layer's other figures leave out spin–orbit coupling.", "The shortest contact between the crystal's layers is Se–Se.", "The layer was relaxed with about 14 Å of vacuum between its images, keeping its symmetry, and wasn't tested for distortions or unstable vibrations. Its cell is converged to about 0.3% by its stress, with any steps made between relaxations in fixed cells.", "The space group and the ground state are the bulk crystal's, as are the sizes of the errors in the later notes, though their warnings about the method hold for the layer too."], "caution": "Some of these results are doubtful; see the notes after them.", "structure": {"free_layer": {"layer_group_in_its_standard_setting": "pmmn", "cell": {"a": 3.725, "b": 5.416, "gamma": 90.0}, "columns": ["element", "x", "y", "height_Å"], "atoms": [["Hf", 0.25, 0.75, -1.467], ["Hf", 0.75, 0.25, 1.467], ["Se", 0.75, 0.5324, -3.081], ["Se", 0.75, 0.9676, -3.081], ["Se", 0.25, 0.25, -0.497], ["Se", 0.75, 0.75, 0.497], ["Se", 0.25, 0.0324, 3.081], ["Se", 0.25, 0.4676, 3.081]], "relaxed_in": "r²SCAN+rVV10"}, "bulk_crystal": {"cell": {"a": 5.403, "b": 19.08, "c": 3.726}, "sites": [["Hf", "4c", 0, 0.1731, 0.25], ["Se", "4c", 0, 0.7239, 0.25], ["Se", "8g", 0.2185, 0.9113, 0.25]], "relaxed_in": "r²SCAN+rVV10", "starting_structure": "a calculated one from the Alexandria database"}}, "values": {"exfoliation_energy_meV_per_Å2": 18.3, "exfoliation_energy_meV_per_atom": 46, "exfoliation_energy_from_a_better_stacking_meV_per_Å2": 20.9, "layer_band_gap_eV": 0.74, "layer_gap_is_direct": false, "layer_least_direct_gap_eV": 1.04, "layer_valence_top_at": "a point 0.3 of the way from Γ to Y", "layer_conduction_bottom_at": "a point near Y", "layer_band_gap_hse06_eV": 1.18, "layer_band_gap_with_spin_orbit_eV": 0.61, "layer_ionisation_energy_eV": 5.6, "layer_electron_affinity_eV": 4.87, "layer_magnetic_order": "none", "layer_thickness_between_outermost_nuclei_Å": 6.16, "layer_strain_when_freed_percent": {"least": 0.0, "greatest": 0.2}, "layer_spacing_in_the_crystal_Å": 9.54, "shortest_contact_between_layers_Å": 3.86}, "ground_state": {"method": "r²SCAN+rVV10", "program": "dft", "energy_above_hull_meV_per_atom": 7, "magnetic_order": "none"}, "notes_on_the_results": {"notes": ["By an estimate from runs of rigid layers, the crystal would gain 2.6 meV/Å² by sliding its layers to another stacking.", "Where the edges lie is less sure than the gap, since other valleys may come close.", "In HSE06, by the DFT code, at the same positions and without spin–orbit coupling, the layer's gap is 1.18 eV, indirect by 0.22 eV. The crystal's gap in HSE06 is 0.81 eV.", "In the DFT code's r²SCAN+rVV10, the layer's gap is 0.61 eV with spin–orbit coupling and 0.73 eV without.", "The remaining notes are on the crystal's structure and ground state.", "The crystal lies 7 meV per atom above another structure of this formula, one from the Materials Project in space group P2_1/m.", "In r²SCAN+rVV10, a gap as narrow as this crystal's is often half the real one, or less."]}, "run_times": {"this_property": ["r²SCAN+rVV10 single point, 13 runs (8 atoms): from 12 s (30 k-points) to 41 s (216 k-points) on 4 vCPUs (AMD EPYC), summing to 5.4 min.", "r²SCAN+rVV10 single point, 12 runs (8 atoms, 216 k-points): 10 to 22 s each on 16 vCPUs (AMD EPYC), summing to 2.6 min.", "r²SCAN+rVV10 relaxation in a fixed cell, 4 runs (8 atoms, 54 k-points, cell with vacuum): from 9 s to 12 s (both of those: 4 steps) on 16 vCPUs (AMD EPYC), summing to 41 s.", "r²SCAN+rVV10 single point with band energies, 4 runs (8 atoms, 54 k-points, cell with vacuum): from 9 s (bands at 41 k-points) to 13 s (bands at 83 k-points) on 16 vCPUs (AMD EPYC), summing to 45 s.", "r²SCAN+rVV10 single point with band energies, 8 runs (8 atoms, 54 k-points, cell with vacuum): from 17 s to 31 s (both of those: bands at 15 k-points) on 4 vCPUs (AMD EPYC), summing to 3.0 min.", "HSE06 single point with band energies (8 atoms, 50 k-points, bands at 6 k-points): 46 s on 32 vCPUs (AMD EPYC).", "HSE06 single point with band energies (8 atoms, 105 k-points, bands at 3 k-points): 52 s on 16 vCPUs (AMD EPYC).", "r²SCAN+rVV10+SOC single point with band energies, 2 runs (8 atoms, 30 k-points): 26 s (bands at 14 k-points) and 34 s (with a search for the band edges over many further k-points) on 16 vCPUs (AMD EPYC).", "Together these used 2.6 vCPU-hours."]}}